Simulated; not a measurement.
{"formula": "AuBiSb2", "space_group": "C2/m", "property": "relaxed structure and formation energy", "method": {"name": "r²SCAN+rVV10", "program": "our DFT code"}, "notes": ["A learned potential took the relaxation's first steps, and DFT finished it. No distortion of lower symmetry was looked for, except any that an order of spins or orbitals brings, so the crystal may be unstable against one.", "The values with spin–orbit coupling rest on a further run, with no atom moved. All the others leave it out. In our tests on six compounds, our DFT code and VASP differed by 0.01 eV per atom on average in the coupling's effect on the formation energy.", "The hull is built from a list of measured and predicted phases of these elements, in the same method. Most of those were relaxed by a learned potential and then loosely by DFT, which in a few left the potential's cell as it was.", "In our tests the cohesive energies of 22 transition metals missed by 0.4 eV per atom on average, and a compound carries its elements' errors in proportion.", "Without spin–orbit coupling, which lowers free atoms of Tl, Pb, Bi and Po, the cohesive energy is too high.", "The states at the Fermi level are averaged over about 0.1 eV.", "The formation energy is relative to fcc Au, rhombohedral Bi and rhombohedral Sb.", "Our list of phases has no other structure of this formula, so none was compared."], "structure": {"cell": {"a": 12.5, "b": 4.137, "c": 4.395, "beta": 109.17}, "sites": [["Au", "2a", 0, 0, 0], ["Bi", "2d", 0, 0.5, 0.5], ["Sb", "4i", 0.2311, 0, 0.205]], "relaxed_in": "r²SCAN+rVV10", "before_relaxation": {"source": "a calculated one from the Alexandria database", "space_group": "C2/m", "cell": {"a": 12.72, "b": 4.158, "c": 4.501, "beta": 109.47}, "sites": [["Au", "2a", 0, 0, 0], ["Bi", "2d", 0, 0.5, 0.5], ["Sb", "4i", 0.2309, 0, 0.2019]]}}, "values": {"formation_energy_eV_per_atom": 0.012, "energy_above_hull_meV_per_atom": 53, "cohesive_energy_eV_per_atom": 2.98, "band_gap_eV": 0.0, "states_at_fermi_level_per_eV_per_atom": 0.4, "unenhanced_sommerfeld_coefficient_mJ_per_K2_per_mol_of_atoms": 0.94, "density_g_per_cm3": 10.05, "volume_Å3_per_atom": 26.83, "magnetic_order": "none", "formation_energy_with_spin_orbit_eV_per_atom": 0.002, "band_gap_with_spin_orbit_eV": 0.0, "states_at_fermi_level_with_spin_orbit_per_eV_per_atom": 0.33, "dimensions_of_bonding": 3, "is_polar": false, "nearest_neighbours_Å": {"Au–Sb": 2.73, "Au–Bi": 3.02}, "neighbours": {"Au": "2 Sb at 2.73 Å (180° apart) and 4 Bi at 3.02 Å", "Bi": "4 Au at 3.02 Å and 2 Sb at 3.18 Å", "Sb": "1 Au at 2.73 Å, 4 Sb (2 at 2.88 and 2 at 3.23 Å) and 1 Bi at 3.18 Å"}, "lowest_mixture_of_other_formulas": [{"formula": "AuSb2", "space_group": "Pa-3", "share_of_atoms": 0.75, "formation_energy_eV_per_atom": -0.055, "structure_is_from": "the Materials Project"}, {"formula": "Bi", "share_of_atoms": 0.25}], "energy_above_that_mixture_meV_per_atom": 53}, "notes_on_the_results": {"notes": ["No lower state came from starting with parallel or opposed spins."], "on_the_method": {"known_error": "On compounds with a large volume per atom in our tests, it missed measured formation enthalpies by 0.06 eV per atom and volumes by 1.7% on average. Its competing phases and elements may have used any of our builds. Put on one zero, their energies agreed within 0.13 meV per atom in nine of ten, but about one magnetic run in fifty ended in another state."}}, "run_times": {"relaxation_and_ground_state": ["The learned potential PET-MAD, first guess at the structure, which DFT may not use (4 atoms): 12 s on 4 vCPUs (Intel Xeon).", "Our DFT code, r²SCAN+rVV10 single point, 4 runs (4 atoms): from 9 s (96 k-points, spin-polarised) to 15 s (288 k-points, spin-polarised, light settings) on 4 vCPUs (AMD EPYC), summing to 46 s.", "Our DFT code, r²SCAN+rVV10 single point, 4 runs (8 atoms, 144 k-points, spin-polarised, light settings): 9 to 12 s each on 16 vCPUs (AMD EPYC), summing to 44 s.", "Our DFT code, r²SCAN+rVV10 relaxation, 2 runs (4 atoms): 13 s (405 k-points, 8 steps) and 35 s (2,048 k-points, 7 steps) on 16 vCPUs (AMD EPYC).", "Our DFT code, r²SCAN+rVV10 single point with band energies (4 atoms, 450 k-points, bands at 524 k-points): 11 s on 16 vCPUs (AMD EPYC).", "Our DFT code, r²SCAN+rVV10 single point with density of states (4 atoms, 1,620 k-points): 16 s on 16 vCPUs (AMD EPYC).", "Our DFT code, r²SCAN+rVV10+SOC single point with density of states (4 atoms, 1,620 k-points): 53 s on 16 vCPUs (AMD EPYC).", "Together these used 50 vCPU-minutes."]}}